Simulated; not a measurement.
{"formula": "GdRe4Si2", "space_group": "Pnnm", "property": "orbital make-up of the electronic states", "method": {"name": "r²SCAN, with Löwdin's projections of the states", "program": "our DFT code", "known_error": "In our tests on 61 crystals, our DFT code and VASP agreed within 0.05 eV on a centre and 1 point on a share nine times in ten, but another choice of orbitals often changes a share by 10 to 60% of itself, and typically moves a centre by 0.1 eV, or by 0.3 for an early metal's d and 0.7 for a metal's p."}, "notes": ["Our DFT code projects the states on free atoms' orbitals, made orthogonal by Löwdin's method, and our own script averages over energy, so counts and shares are approximate.", "A shell's centre is the mean energy of the middle 80% of its filled states, over all its element's atoms, and its marks are the means around their 10% and 90% points. Its count includes its share of the bonds, so a formally empty shell has one too.", "r²SCAN puts Gd's filled 4f states about 3 eV too high, and its empty ones too low.", "Energies are from the Fermi level, and states are counted down to −12 eV, or −17 for Gd 5d and Si 3p. A shell may have gaps between its marks, so its centre is a mean and needn't be a level. Weight in a distant band can pull a mark far out, and the centre too.", "Densities of states are of both spins, and are converged to about 5%, except beside narrow peaks and in dips. Those at the Fermi level are averaged over about 0.1 eV, so beside a steep edge they take in its tail.", "The rest of the states lies in shells that aren't named, such as most elements' outer s, or in no orbital, as between the atoms. Most metals' empty p shells aren't projected on, so their neighbours' counts and shares take in part of that weight.", "The d shell of Gd is wide enough to take in part of the neighbours' states, so its weight in the filled states and at the Fermi level can be too high.", "These states are calculated without spin–orbit coupling, which would split Gd 4f and Re 5d.", "The remaining notes are on the crystal's structure and ground state.", "r²SCAN can choose the wrong magnetic order in a metal."], "caution": "The crystal's structure or ground state is in some doubt; see the notes after the results.", "structure": {"cell": {"a": 7.13, "b": 7.614, "c": 4.144}, "sites": [["Gd", "2a", 0, 0, 0], ["Re", "4g", 0.1541, 0.3946, 0], ["Re", "4g", 0.4193, 0.1598, 0], ["Si", "4g", 0.2763, 0.6952, 0]], "relaxed_in": "r²SCAN", "starting_structure": "a calculated one from the Materials Project"}, "values": {"filled_shells": {"Gd 5d": {"electrons_per_atom": 2.3, "centre_eV": -3.04, "lower_mark_eV": -8.0, "upper_mark_eV": -0.8}, "Gd 4f": {"electrons_per_atom": 7.1, "centre_eV": -4.79, "lower_mark_eV": -4.9, "upper_mark_eV": -4.6}, "Re 5d": {"electrons_per_atom": 6.0, "centre_eV": -3.15, "lower_mark_eV": -5.9, "upper_mark_eV": -1.0}, "Si 3p": {"electrons_per_atom": 2.9, "centre_eV": -4.17, "lower_mark_eV": -6.6, "upper_mark_eV": -1.5}}, "states_at_the_fermi_level_per_eV_per_atom": 0.37, "mean_states_per_eV_per_atom_in_ranges_from_the_fermi_level": {"−1.5 to 0 eV": 0.57, "−0.3 to 0 eV": 0.34, "0 to 0.3 eV": 0.45, "0 to 1.5 eV": 0.5}, "shares_at_the_fermi_level_percent": {"Re 5d": 69, "Gd 5d": 13, "Si 3p": 7, "Gd 4f": 1, "the rest": 10}, "states_at_the_fermi_level_per_eV_per_atom_of_its_element": {"Gd 5d": 0.33, "Gd 4f": 0.021, "Re 5d": 0.44, "Si 3p": 0.095}}, "ground_state": {"method": "r²SCAN", "program": "our DFT code", "energy_above_hull_meV_per_atom": 0, "magnetic_order": "antiferromagnetic", "kind_of_order_is_decided_in_this_method": false}, "notes_on_the_results": {"notes": ["Within 1.5 eV of the Fermi level the density of states, per eV and atom and averaged over about 0.1 eV, is highest (1.05) at the upper end of that range. Within 1.5 eV of the Fermi level it is lowest (0.29) at −0.30 eV.", "The remaining notes are on the crystal's structure and ground state.", "The crystal's relaxation began in space group P4_2/mnm with 14 atoms in the primitive cell, and didn't keep that symmetry.", "The magnetic order is undecided, since the lowest states are too close to rank with confidence.", "The pattern of the opposed spins is in doubt, since the order that was lowest in rougher runs seems to lack a change of structure by which the ground state gained."]}, "run_times": {"this_property": ["Our DFT code, r²SCAN single point with density of states (28 atoms, 5×5×5 k-mesh, 9×9×9 k-mesh for the density of states, spin-polarised): 3.2 min on 16 vCPUs (AMD EPYC)."]}}